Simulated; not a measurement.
{"formula": "BaSr2Fe2N4", "space_group": "Immm", "property": "magnetic ground state among collinear orders", "method": {"name": "r²SCAN", "program": "dft", "known_error": "On insulators without a U in our tests, it told rightly whether a magnet has a net moment or is an antiferromagnet in 124 of 135, missed measured ordered moments by 0.4 μB on average, and gave an order to 9 of 22 that really have none. Its competing phases and elements may have used one too. Put on one zero, their energies agreed within 0.13 meV per atom in nine of ten, but about one magnetic run in fifty ended in another state."}, "notes": ["The moments are spins alone, and a site's is that within a sphere whose radius is about 0.4 of its atom's shortest bond.", "A label such as N2 counts that element's sites, in the structure's order."], "caution": "Some of these results are doubtful; see the notes after them.", "structure": {"cell": {"a": 5.189, "b": 5.687, "c": 11.424}, "sites": [["Ba", "2a", 0, 0, 0], ["Sr", "4j", 0.5, 0, 0.2174], ["Fe", "4i", 0, 0, 0.3971], ["N", "4h", 0, 0.238, 0.5], ["N", "4i", 0, 0, 0.2454]], "relaxed_in": "r²SCAN", "starting_structure": "a calculated one, made by putting other elements into a structure from the Materials Project or the Crystallography Open Database and relaxing it with the learned potential PET-OMat"}, "values": {"magnetic_order": "antiferromagnetic", "kind_of_order_is_decided_in_this_method": true, "net_moment_μB_per_formula_unit": 0.0, "site_moments_μB": {"Fe": [1.76, -1.76], "N2": [0.08, -0.08]}, "list_of_orders": [{"order": "the ground state's order (spins opposed in all of the Fe–Fe pairs at 2.30 Å, half at 5.10 Å, all at 5.19 Å, all at 5.65 Å and none at 5.68 Å)", "energy_meV_per_magnetic_atom": -293}, {"order": "spins opposed in all of the Fe–Fe pairs at 2.30 Å, half at 5.10 Å, all at 5.19 Å, none at 5.65 Å and none at 5.68 Å", "energy_meV_per_magnetic_atom": -291}, {"order": "spins opposed in all of the Fe–Fe pairs at 2.30 Å, half at 5.10 Å, none at 5.19 Å, all at 5.65 Å and all at 5.68 Å", "energy_meV_per_magnetic_atom": -288}, {"order": "spins opposed in all of the Fe–Fe pairs at 2.30 Å, all at 5.10 Å, none at 5.19 Å, none at 5.65 Å and all at 5.68 Å", "energy_meV_per_magnetic_atom": -286}, {"order": "parallel spins (0.8 μB on Fe)", "energy_meV_per_magnetic_atom": 0}]}, "ground_state": {"method": "r²SCAN", "program": "dft", "energy_above_hull_meV_per_atom": 31}, "notes_on_the_results": {"notes": ["By their coarse meshes of k-points, the list's energies can be several meV off.", "In a separate calculation of its elastic constants at 0 K, a strain lowered the structure's energy, so it came out mechanically unstable. These values are for it undistorted.", "Spins are opposed in all of the Fe–Fe pairs at 2.35 Å.", "This is the lowest state found from 17 collinear starts. The list's distances and energies, per Fe, are from rougher runs with fewer k-points, on the structure relaxed from parallel spins. With the two compared states relaxed and with the full k-points, this state lies 321 meV per Fe below parallel spins. The list leaves out further states, from −285 up. In the list, the state at 0 is a metal.", "Without a U, the gap in r²SCAN of a compound with moments on an open d shell can be several times too narrow."]}}